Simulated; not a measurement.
{"formula": "Sr5Pd2Sn", "space_group": "I4/mcm", "property": "plasma frequency and Fermi velocity", "method": {"name": "r²SCAN", "program": "The DFT code and BoltzTraP2 26.3.1", "known_error": "In our tests on 28 metals, its plasma frequencies missed the measured ones by 13% in the median and were mostly too high, most of all in the magnets Fe and FeSn, at 1.7 and 2.6 times the measured."}, "notes": ["BoltzTraP2 interpolated the bands from 301 irreducible k-points. The sums over the Fermi surface are at 300 K, without spin–orbit coupling. The plasma frequency is Drude's, unscreened. All electrons are taken to have one mean free path λ, which isn't calculated. Correlations that make electrons heavier are left out.", "These are the figures of the magnetic order that is given, and can change much with that order."], "caution": "The crystal's structure or ground state is in some doubt; see the notes after the results.", "values": {"plasma_frequency_eV": 1.96, "rms_fermi_velocity_1e5_m_per_s": 2.85, "resistivity_times_mean_free_path_1e-16_ohm_m2": 39.2, "spin_polarisation_of_current_percent": -13}, "structure": {"cell": {"a": 8.348, "c": 15.323}, "sites": [["Sr", "4c", 0, 0, 0], ["Sr", "16l", 0.1707, 0.6707, 0.1372], ["Pd", "8h", 0.3813, 0.8813, 0], ["Sn", "4a", 0, 0, 0.25]], "relaxed_in": "r²SCAN", "starting_structure": "a calculated one from the Alexandria database"}, "ground_state": {"method": "r²SCAN", "program": "dft", "energy_above_hull_meV_per_atom": 14, "magnetic_order": "ferromagnetic", "kind_of_order_is_decided_in_this_method": false}, "notes_on_the_results": {"notes": ["The resistivity times λ is 39.3 × 10⁻¹⁶ Ω m² in the ab plane and 38.9 along c, with a harmonic mean of 39.2.", "The mean plasma frequency is 1.30 eV for the majority spin and 1.48 eV for the minority spin, which add in squares. In these sums the two spins have 0.37 and 0.24 states per eV and atom, with root-mean-square velocities of 2.42 and 3.39 × 10⁵ m/s. With one relaxation time, the current's spin polarisation is 13%, in favour of the minority spin.", "The remaining notes are on the crystal's structure and ground state.", "The magnetic order is undecided, since no order with opposed spins was tried. DFT often gives a metal weak moments that the real one lacks, so this one's may not be real."]}, "run_times": {"this_property": ["r²SCAN single point with band energies, 7 runs (16 atoms, 200 k-points, spin-polarised): from 24 s (bands at 20 k-points) to 2.0 min (bands at 320 k-points) on 16 vCPUs (AMD EPYC), summing to 9.6 min.", "BoltzTraP2, band interpolation and Boltzmann transport, 4 runs (16 atoms, 12 bands): from 3 s (20 irreducible k-points) to 4 s (301 irreducible k-points) on 4 vCPUs (AMD EPYC), summing to 13 s.", "Together these used 2.6 vCPU-hours."]}}